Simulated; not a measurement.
{"what": "The passage of one Ni atom through monolayer 1H-WS₂ with a vacancy of one W and all its six S neighbours.", "series": ["Metals through monolayer 1H-WS₂ with a vacancy of one W and all its six S neighbours (the metal changes)", "Ni through openings in monolayer 1H-WS₂ (the opening changes)"], "method": "Plane-wave PAW DFT in our DFT code, with a smooth cutoff about 480 eV, Gaussian smearing of 0.01 eV, a dipole correction and a search for lower electronic states at each minimum and top. Structures, and every value that names no other method, are from r²SCAN+rVV10 on Γ alone, at its own lattice constant. The values of HSE06+rVV10, rev-vdW-DF2, RPBE are single points at those structures, and not their own minima or saddles. HSE06's rVV10 has our DFT code's own fitted damping. RPBE has no dispersion. Each value under energies includes the change that r²SCAN+rVV10 gave on a Γ-centred 3×3 k-mesh. The periodic cell is neutral, with one guest, and the sheet free-standing, with no substrate, metal film or field. Energies are static, with no zero-point or thermal terms, and with collinear spin and no spin–orbit coupling.", "search": "The learned potential PET-MAD-S 1.6 proposed the structures: it dropped the atom on up to ten spots of each face (or of one, where they're alike) and put it at 16 random places in the sheet, all within 3.8 Å of the defect's middle. The minima and tops given here were then relaxed in r²SCAN+rVV10, with every atom free and the cell fixed, the tops by a climbing elastic band. The atom was also dropped into the widest channel in r²SCAN+rVV10 itself. The path is the lowest over all those hops, which may be joined through copies by symmetry. Hops that looked far lower than the highest weren't climbed. No path was tried on which the atom stays behind in place of one of the sheet's, so a lower route may exist. The landings and the path were chosen on the coarser k-mesh. In choosing the deepest minimum, one more within 0.15 eV of the lowest was also compared on the finer one.", "lab_check": "The barriers are unchecked, as we found no measured one for a metal's passage through a known opening. Against related measurements, mostly on supported sheets or bulk crystals, r²SCAN+rVV10 missed two of our marks. Taking a top under the free atom's energy plus 0.3 eV as passable, it gave 4 of 5 reported outcomes (3 of them inferred with DFT's help), but not the only one that was blocked, Au at bilayer silica. For K on graphene it gave a binding 46% (0.46 eV) stronger, and a height just over 7% lower, than those on graphite, against marks of 25% and 7%. It met our marks on 6 bond lengths in graphene's holes (1.2% off on average; 4 are EXAFS fits of N-doped carbon powders) and on adatoms' sites and magnetism (5 of 6 right, but not Co's site).", "known_errors": "The search can miss a lower path or minimum. A second one, with other random starts and twice the effort, moved 5 of 58 random cases' barriers by over 0.1 eV: one down by 0.4 eV (53%), and four up by 8 to 14%. Another learned potential led DFT to a barrier over 0.1 eV lower in 2 of 27 (by 4 to 5%), and to such a deeper minimum in 1 of 28 (by 7% of its binding). Cells about twice as large moved 10 barriers by 0.05 eV on average (1.5% of their mean, but 45% of the smallest), and their binding energies by up to 7%, though the cases that depend most on the k-mesh weren't among them. In 4 cases VASP, on the same structures, differed by up to 0.02 eV in the barrier (at most 8%) and up to 0.13 eV in the binding energy (29% of that one).", "definitions": "A minimum counts if the guest has pulled none of the sheet's atoms from its place and lies within 4.6 Å of the defect's axis, or else only where no other was found. A landing is the lowest such one that an atom dropped from that side relaxed into, which can lie within the sheet, or at which the proposed paths stopped at over 2.1 Å from the middle on that side, if the way from there has the same top. A barrier is the path's top over that landing, so it leaves out the energy to get away again afterwards. The binding energy is the free atom's and the empty sheet's, less that of the deepest minimum that counts, which needn't lie on the path. A height is over the sheet's middle plane, as that lies about the atom. The solid metal is fcc Ni.", "empty_sheet": {"cell": "W26S48", "unstrained_lattice_constant_A": 3.17, "faces_are_alike": true, "widest_straight_channel_radius_to_the_nuclei_A": 3.11, "cell_moment_muB": {"r²SCAN+rVV10": 4.0, "HSE06+rVV10": 4.0, "rev-vdW-DF2": 2.0, "RPBE": 4.0}, "highest_filled_and_lowest_empty_level_from_the_upper_vacuum_eV": {"r²SCAN+rVV10": [-5.6, -5.21], "HSE06+rVV10": [-5.9, -5.0]}, "about": "This is the lowest form that was found from starts near the plain cut. One whose atoms have hopped to other sites could be lower.", "largest_move_as_the_opening_relaxed_A": 0.34}, "free_atom_moment_muB": {"r²SCAN+rVV10": 2.0, "HSE06+rVV10": 2.0, "rev-vdW-DF2": 2.0, "RPBE": 2.0}, "outcome": "From above the atom relaxes as far as it does from below, so no barrier was found on the way in. What holds it back is the depth of its minimum. In r²SCAN+rVV10 the opening holds the atom 2.8 eV more tightly than the perfect sheet does, so getting away costs more than passing.", "energies": {"barrier_from_above_eV": {"r²SCAN+rVV10": 0.0}, "binding_energy_eV": {"r²SCAN+rVV10": 5.8, "HSE06+rVV10": 5.18, "rev-vdW-DF2": 5.99, "RPBE": 5.33}, "deepest_minimum_over_the_solid_metal_eV": {"r²SCAN+rVV10": -0.95}, "deepest_minimum_over_an_adatom_on_the_perfect_sheet_eV": {"r²SCAN+rVV10": -2.8, "HSE06+rVV10": -3.09, "rev-vdW-DF2": -2.82, "RPBE": -2.96}}, "agreement": {"binding_energy": "The 4 functionals span 0.81 eV (14% of r²SCAN+rVV10's value), and agree on the sign."}, "landing_from_above": {"height_A": 0.0, "nearest_neighbours_A": {"W": [2.63, 2.63]}, "guest_hirshfeld_moment_muB": 1.21, "guest_bader_charge_e": -0.05, "largest_move_of_a_sheet_atom_A": 0.19, "cell_moment_muB": {"r²SCAN+rVV10": 4.0, "HSE06+rVV10": 2.0, "rev-vdW-DF2": 0.0, "RPBE": 0.0}, "highest_filled_and_lowest_empty_level_from_the_upper_vacuum_eV": {"r²SCAN+rVV10": [-5.7, -5.48], "HSE06+rVV10": [-5.94, -5.36]}}, "deepest_minimum": {"height_A": -0.0, "nearest_neighbours_A": {"W": [2.53, 2.56, 3.06]}, "guest_hirshfeld_moment_muB": 1.0, "guest_bader_charge_e": -0.12, "largest_move_of_a_sheet_atom_A": 0.26, "cell_moment_muB": {"r²SCAN+rVV10": 0.0, "HSE06+rVV10": 0.0, "rev-vdW-DF2": 0.0, "RPBE": 0.0}, "highest_filled_and_lowest_empty_level_from_the_upper_vacuum_eV": {"r²SCAN+rVV10": [-5.73, -5.39], "HSE06+rVV10": [-6.03, -5.26]}}, "structures": {"about": "Cartesian positions in Å, from r²SCAN+rVV10, of the guest and of 24 of the sheet's atoms about its way.", "cell": [[14.265, 8.236, 0.0], [-14.265, 8.236, 0.0], [0.0, 0.0, 17.0]], "empty": ["W 3.11 -0.20 0.00", "S 4.69 -0.93 1.57", "S 4.69 -0.93 -1.57", "S -2.88 1.66 1.50", "S -2.88 1.66 -1.50", "W -1.35 2.82 0.00", "S -1.54 4.54 1.58", "S -1.54 4.54 -1.58", "W 1.37 2.82 0.00", "S 2.90 1.68 1.51", "S 2.90 1.68 -1.51", "S 1.55 4.55 1.58", "S 1.55 4.55 -1.58", "W -1.76 -2.60 0.00", "S -0.01 -3.35 1.51", "S -0.01 -3.35 -1.51", "W 1.73 -2.59 0.00", "S 3.15 -3.60 1.57", "S 3.15 -3.60 -1.57", "S -3.16 -3.61 1.58", "S -3.16 -3.61 -1.58", "S -4.70 -0.94 1.58", "S -4.70 -0.94 -1.58", "W -3.11 -0.24 0.00"], "landing_from_above": ["Ni 0.34 -0.20 0.00", "W 2.97 -0.06 0.00", "S 4.62 -0.88 1.55", "S 4.62 -0.88 -1.55", "S -2.91 1.68 1.55", "S -2.91 1.68 -1.55", "W -1.37 2.64 0.00", "S -1.55 4.46 1.55", "S -1.55 4.46 -1.55", "W 1.41 2.67 0.00", "S 2.98 1.74 1.55", "S 2.98 1.74 -1.55", "S 1.55 4.48 1.56", "S 1.55 4.48 -1.56", "W -1.61 -2.56 0.00", "S -0.01 -3.45 1.55", "S -0.01 -3.45 -1.55", "W 1.54 -2.54 0.00", "S 3.07 -3.56 1.55", "S 3.07 -3.56 -1.55", "S -3.10 -3.58 1.56", "S -3.10 -3.58 -1.56", "S -4.63 -0.89 1.55", "S -4.63 -0.89 -1.55", "W -2.98 -0.13 0.00"], "deepest_minimum": ["Ni -0.03 0.51 0.00", "W 3.04 -0.14 0.00", "S 4.66 -0.89 1.56", "S 4.66 -0.89 -1.57", "S -3.02 1.71 1.55", "S -3.02 1.71 -1.55", "W -1.47 2.60 0.00", "S -1.55 4.44 1.55", "S -1.55 4.44 -1.55", "W 1.47 2.59 0.00", "S 3.02 1.71 1.55", "S 3.02 1.71 -1.55", "S 1.55 4.43 1.54", "S 1.55 4.43 -1.55", "W -1.67 -2.53 0.00", "S 0.01 -3.37 1.52", "S 0.01 -3.37 -1.52", "W 1.67 -2.52 0.00", "S 3.11 -3.57 1.56", "S 3.11 -3.57 -1.56", "S -3.11 -3.57 1.56", "S -3.11 -3.57 -1.56", "S -4.65 -0.89 1.56", "S -4.65 -0.89 -1.56", "W -3.02 -0.13 0.00"]}, "run_times": ["relaxation with r²SCAN+rVV10 in our DFT code (3 atoms): 5 s on 8 vCPUs (AMD EPYC).", "starting structures, relaxed by the learned potential PET-MAD-S 1.6 (74 atoms): 61 s on 4 vCPUs (AMD EPYC).", "r²SCAN+rVV10 relaxations in our DFT code, with searches for lower electronic states, 23 runs (74 to 75 atoms): 188 to 966 s each on 16 vCPUs (AMD EPYC).", "a search for resting places and paths, by the learned potential PET-MAD-S 1.6 (75 atoms): 150 s on 8 vCPUs (AMD EPYC).", "single points in our DFT code, with searches for lower electronic states, by r²SCAN+rVV10, rev-vdW-DF2, RPBE, 5 runs (1 to 75 atoms): 107 to 2,180 s each on 16 vCPUs (AMD EPYC, Intel Xeon 6975P-C).", "HSE06+rVV10 single point in our DFT code, started from r²SCAN+rVV10's, with searches for lower electronic states, 4 runs (1 to 75 atoms): 30 to 159 s each on one H200.", "r²SCAN+rVV10 relaxation of the solid metal in our DFT code (1 atoms): 8 s on 8 vCPUs (AMD EPYC)."]}